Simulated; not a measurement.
{"formula": "Rb3Ni2PaO6", "space_group": "C2/m", "property": "orbital make-up of the electronic states", "method": {"name": "r²SCAN+U (U = 2.4 eV on Ni), with Löwdin's projections of the states", "program": "our DFT code", "known_error": "In our tests on eleven compounds of Cr to Ni, VASP's U, which acts on other orbitals than our DFT code's, gave the d states 1 to 9 points more of the valence edge, in one made the lowest empty state another band's, and moved the d states' centre up by up to 0.4 eV and the anion's p down by up to 0.6 in the five where those were compared, while another choice of orbitals often changes a share by 10 to 60% of itself."}, "notes": ["Our DFT code projects the states on free atoms' orbitals, made orthogonal by Löwdin's method, and our own script averages over energy, so counts and shares are approximate.", "A shell's centre is the mean energy of the middle 80% of its filled states, over all its element's atoms, and its marks are the means around their 10% and 90% points. Its count includes its share of the bonds, so a formally empty shell has one too.", "What a shell has below the lowest energy that is counted, as in the 2s bands of N, O and F, is left out, so its count can be short.", "Energies are from the valence-band top, and states are counted down to −12 eV, or −17 for Rb 4p. A shell may have gaps between its marks, so its centre is a mean and needn't be a level. Weight in a distant band can pull a mark far out, and the centre too.", "The U lowers the filled states of the shell that it acts on and raises the empty ones, so these figures depend on its size.", "In reality the 5f states of Pa are much changed by spin–orbit coupling and by correlation, which are left out, so their figures are only a rough guide.", "The shares of the highest filled and the lowest empty state are means over any states that are degenerate with them. Those within 0.3 eV can differ, since a flatter band nearby can outweigh that state.", "The rest of the states lies in shells that aren't named, such as most elements' outer s, or in no orbital, as between the atoms. Most metals' empty p shells aren't projected on, so their neighbours' counts and shares take in part of that weight.", "The d shell of Pa is wide enough to take in part of the neighbours' states, so its weight in the filled states can be too high.", "These states are calculated without spin–orbit coupling, which would split Rb 4p.", "The remaining notes are on the crystal's structure and ground state.", "Few compounds of Pa have been made, so a missing competing phase is likelier than usual.", "In our tests on oxides of divalent Mn or Ni, the gap in r²SCAN with a U was mostly too narrow, by up to 1.8 eV.", "With spin–orbit coupling a gap in r²SCAN+U is usually too narrow, so it needn't be nearer the real one than the gap without.", "r²SCAN+U can choose the wrong magnetic order, or give one to a crystal that really has none."], "caution": "The crystal's structure or ground state is in some doubt; see the notes after the results.", "structure": {"cell": {"a": 5.652, "b": 9.82, "c": 6.693, "beta": 106.15}, "sites": [["Rb", "2a", 0, 0, 0], ["Rb", "4g", 0, 0.3266, 0], ["Ni", "4h", 0, 0.1667, 0.5], ["Pa", "2d", 0, 0.5, 0.5], ["O", "4i", 0.2236, 0, 0.6751], ["O", "8j", 0.2256, 0.3325, 0.6727]], "relaxed_in": "r²SCAN+U (U = 2.4 eV on Ni)", "starting_structure": "a calculated one from the Alexandria database"}, "values": {"filled_shells": {"Rb 4p": {"electrons_per_atom": 5.9, "centre_eV": -10.75, "lower_mark_eV": -11.9, "upper_mark_eV": -10.1}, "Ni 3d": {"electrons_per_atom": 8.2, "centre_eV": -2.85, "lower_mark_eV": -4.8, "upper_mark_eV": -1.0}, "Pa 6d": {"electrons_per_atom": 1.7, "centre_eV": -3.32, "lower_mark_eV": -5.2, "upper_mark_eV": -1.9}, "Pa 5f": {"electrons_per_atom": 1.6, "centre_eV": -1.65, "lower_mark_eV": -3.5, "upper_mark_eV": -0.5}, "O 2p": {"electrons_per_atom": 5.0, "centre_eV": -2.03, "lower_mark_eV": -4.0, "upper_mark_eV": -0.5}}, "shares_within_0.3_eV_of_the_valence_band_top_percent": {"O 2p": 78, "Ni 3d": 14, "Pa 5f": 2, "the rest": 5}, "shares_within_0.3_eV_of_the_conduction_band_bottom_percent": {"Pa 5f": 70, "Ni 3d": 24, "O 2p": 2, "Pa 6d": 1, "the rest": 4}, "shares_of_the_highest_filled_state_percent": {"O 2p": 81, "Ni 3d": 9, "Pa 5f": 4, "the rest": 6}, "shares_of_the_lowest_empty_state_percent": {"Pa 5f": 94, "O 2p": 1, "the rest": 5}, "other_spins_edge_below_the_valence_band_top_eV": 0.27, "other_spins_edge_above_the_conduction_band_bottom_eV": 0.01, "top_and_bottom_have_opposite_spins": true}, "ground_state": {"method": "r²SCAN+U", "program": "our DFT code", "energy_above_hull_meV_per_atom": 130, "magnetic_order": "ferromagnetic", "kind_of_order_is_decided_in_this_method": false}, "notes_on_the_results": {"notes": ["The highest energy at which Rb 4p holds most of the states is −9.73 eV, and the next band begins 4.70 eV above that.", "The remaining notes are on the crystal's structure and ground state.", "The magnetic order is undecided, since the lowest states are too close to rank with confidence."]}, "run_times": {"this_property": ["Our DFT code, r²SCAN+U single point with density of states (12 atoms, 144 k-points, 1,296-point k-mesh for the density of states, spin-polarised): 1.8 min on 16 vCPUs (Intel Xeon)."]}}